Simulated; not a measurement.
{"formula": "BaAg2SnS4", "space_group": "I222", "property": "relaxed structure and ground state", "method": {"name": "r²SCAN+D3", "program": "dft", "in_general": "The crystal is relaxed with density functional theory in a plane-wave PAW code, using r²SCAN+D3, with spin. That is r²SCAN, a meta-GGA functional, with the D3(BJ) correction for dispersion forces. DFT starts from a learned potential's guess (PET-MAD or PET-OMat) where that lies near the starting structure, and from the starting structure too where the guess goes far. A few collinear magnetic orders are tried wherever a moment survives, and the relaxation keeps the starting symmetry unless such an order lowers it. All this is at 0 K, for perfectly ordered crystals, without zero-point energy, spin–orbit coupling or a Hubbard U. D3 adds an attraction between pairs of atoms, whose strength goes by their elements and their numbers of neighbours. It is used with Becke–Johnson damping and without its three-body term. D4 has one, but its pair terms differ too, since they depend on charges and have other fitted numbers. In the binding between layers, chains or molecules, that difference outweighed the triples in about half of 38 crystals that we compared. For some elements the pairs' strength can change abruptly with the number of neighbours, which put steps of up to 75 meV per atom in the energies of their measured crystals as we scaled the cells. Such steps turned up with Cr, Mn, Fe, Co, Ni, Ge, Mo, Tc, Ru, Pd, In, Sn, W, Re, Tl and Pb, though seldom with some of them."}, "notes": ["The dispersion term of r²SCAN+D3 can change abruptly with an atom's number of neighbours. As we scaled measured crystals' cells, this put steps of up to 6 meV per atom in the energies of some with Sn. We didn't check this crystal or its elements' references for such a step. One could make its cell and energy wrong."], "values": {"volume_Å3_per_atom": 24.71, "density_g_per_cm3": 5.04, "formation_energy_eV_per_atom": -0.934, "band_gap_eV": 0.76, "least_direct_gap_eV": 1.26, "magnetic_order": "none"}, "structure": {"cell": {"a": 6.851, "b": 7.137, "c": 8.087}, "sites": [["Ag", "4i", 0, 0, 0.3106], ["Ba", "2b", 0.5, 0, 0], ["Sn", "2d", 0, 0.5, 0], ["S", "8k", 0.2025, 0.3052, 0.1703]], "relaxed_in": "r²SCAN+D3", "starting_structure": "a measured one from the Crystallography Open Database", "before_relaxation": {"space_group": "I222", "cell": {"a": 6.854, "b": 7.127, "c": 8.117}, "sites": [["Ag", "4i", 0, 0, 0.2959], ["Ba", "2b", 0.5, 0, 0], ["Sn", "2d", 0, 0.5, 0], ["S", "8k", 0.2016, 0.3057, 0.1681]]}}, "measured": ["Measured at an unlisted temperature: a = 6.854 Å, b = 7.127 Å and c = 8.117 Å (Teske and Vetter, Zeitschrift für anorganische und allgemeine Chemie 427, 200, 1976; COD 1509717). The relaxed volume is 0.3% smaller. In the measured cell, the relaxed fractional coordinates put every atom within 0.12 Å of its measured place."], "notes_on_the_results": {"notes": ["Relaxed BaAg₂SnS₄: space group I222, 8 atoms in the primitive cell, 24.71 Å³ per atom, 5.04 g/cm³", "Neighbours: Ag has 4 S (2 at 2.47 and 2 at 2.82 Å, the nearest two 173° apart) and 1 Ag at 3.06 Å [AgS₄, with angles of 90, 93, 133 and 173°]. Ba has 8 S (4 at 3.29 and 4 at 3.31 Å) [BaS₈ triangular dodecahedron]. Sn has 4 S at 2.40 Å [SnS₄ tetrahedron]. S has 1 Sn at 2.40 Å, 2 Ag at 2.47 and 2.82 Å and 2 Ba at 3.29 and 3.31 Å. The shortest Ag–Sn distance is 3.75 Å and Ag–Ba 3.88 Å.", "DFT ends in this structure both from the starting structure and from a learned potential's guess.", "Formation energy: −0.934 eV per atom, from fcc Ag (space group Fm-3m), bcc Ba (space group Im-3m), grey Sn (space group Fd-3m) and orthorhombic S₈ (space group Fddd).", "Magnetism: no moments survive from a start with parallel spins.", "Band gap (r²SCAN+D3): 0.76 eV, indirect, from the zone-boundary point k = (0, 0, 1) to Γ. The least direct gap is 1.26 eV, at the zone-boundary point k = (0, 0, 1). Here k is in the reciprocal axes of the conventional cell."]}, "run_times": {"this_calculation": ["r²SCAN+D3 single point, 5 runs (8 atoms): from 10 s (4×4×4 k-mesh, spin-polarised) to 16 s (6×6×6 k-mesh) on 4 vCPUs, summing to 70 s.", "r²SCAN+D3 relaxation, 2 runs (8 atoms): 15 s (4×4×4 k-mesh, 4 steps) and 16 s (96 k-points, 6 steps) on 4 vCPUs.", "r²SCAN+D3 single point with band energies, 2 runs (8 atoms, 5×5×5 k-mesh): 8 s (bands at 8 k-points) and 19 s (bands at 102 k-points) on 4 vCPUs (AMD EPYC).", "s-dftd3, D3 dispersion energies at several volumes (8 atoms): 2 s on 4 vCPUs (Intel Xeon).", "Together these used 8.7 vCPU-minutes."]}}